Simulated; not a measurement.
{"formula": "Sc2Al2Ge2C", "space_group": "I4/mmm", "property": "relaxed structure and formation energy", "method": {"name": "r²SCAN", "program": "dft", "known_error": "On alloys and other crystals with few anions or none in our tests, it missed measured formation enthalpies by 0.05 eV per atom and volumes by 1.5% on average. Its competing phases and elements may have used any of our builds. Put on one zero, their energies agreed within 0.13 meV per atom in nine of ten, but about one magnetic run in fifty ended in another state."}, "notes": ["A learned potential took the relaxation's first steps, and DFT finished it. No distortion of lower symmetry was looked for, except any that an order of spins or orbitals brings, so the crystal may be unstable against one.", "The hull is built from a list of measured and predicted phases of these elements, in the same method. Most of those were relaxed by a learned potential and then loosely by DFT, which in a few left the potential's cell as it was.", "In our tests the cohesive energies of 22 transition metals missed by 0.4 eV per atom on average, and a compound carries its elements' errors in proportion.", "The states at the Fermi level are averaged over about 0.1 eV.", "Our list of phases has no other structure of this formula, so none was compared."], "structure": {"cell": {"a": 4.005, "c": 14.063}, "sites": [["Sc", "4e", 0, 0, 0.1596], ["Al", "4c", 0, 0.5, 0], ["Ge", "4e", 0, 0, 0.3609], ["C", "2a", 0, 0, 0]], "relaxed_in": "r²SCAN", "before_relaxation": {"source": "a calculated one from the Alexandria database", "space_group": "I4/mmm", "cell": {"a": 4.031, "c": 14.116}, "sites": [["Sc", "4e", 0, 0, 0.1596], ["Al", "4c", 0, 0.5, 0], ["Ge", "4e", 0, 0, 0.3609], ["C", "2a", 0, 0, 0]]}}, "values": {"formation_energy_eV_per_atom": -0.572, "energy_above_hull_meV_per_atom": 36, "cohesive_energy_eV_per_atom": 4.95, "band_gap_eV": 0.0, "states_at_fermi_level_per_eV_per_atom": 0.1, "unenhanced_sommerfeld_coefficient_mJ_per_K2_per_mol_of_atoms": 0.22, "density_g_per_cm3": 4.43, "volume_Å3_per_atom": 16.12, "magnetic_order": "none", "dimensions_of_bonding": 3, "is_polar": false, "nearest_neighbours_Å": {"Al–C": 2.0, "Sc–C": 2.24, "Al–Ge": 2.8}, "neighbours": {"Sc": "1 C at 2.24 Å, 5 Ge (1 at 2.83 and 4 at 2.85 Å) and 4 Al at 3.01 Å", "Al": "2 C at 2.00 Å (180° apart), 4 Ge at 2.80 Å, 4 Al at 2.83 Å and 4 Sc at 3.01 Å", "Ge": "4 Al at 2.80 Å and 5 Sc (1 at 2.83 and 4 at 2.85 Å)", "C": "4 Al at 2.00 Å and 2 Sc at 2.24 Å [CAl₄Sc₂ octahedron]"}, "shortest_distances_of_other_pairs_Å": {"Sc–Sc": 3.81, "Ge–Ge": 3.91}, "lowest_mixture_of_other_formulas": [{"formula": "ScAlGe", "space_group": "Cmcm", "share_of_atoms": 0.429, "formation_energy_eV_per_atom": -0.639, "structure_is_from": "the Materials Project"}, {"formula": "ScAl3C3", "space_group": "P6_3/mmc", "share_of_atoms": 0.333, "formation_energy_eV_per_atom": -0.492, "structure_is_from": "the Materials Project"}, {"formula": "ScGe", "space_group": "Cmcm", "share_of_atoms": 0.191, "formation_energy_eV_per_atom": -0.895, "structure_is_from": "the Materials Project"}, {"formula": "Ge", "share_of_atoms": 0.048}], "energy_above_that_mixture_meV_per_atom": 36}, "notes_on_the_results": {"notes": ["The formation energy is relative to hcp Sc (ferromagnetic in r²SCAN, unlike the real metal; the moments lower that metal by about 40 meV per Sc atom), fcc Al, diamond Ge and graphite.", "No moments survive from a start with parallel spins.", "Its electrons could fill whole bands, but these overlap the next by at least 1.29 eV."]}, "run_times": {"relaxation_and_ground_state": ["The learned potential PET-MAD, first guess at the structure, which DFT may not use (7 atoms): 10 s on 4 vCPUs (AMD EPYC).", "r²SCAN single point, 4 runs (7 atoms): from 6 s (72 k-points, spin-polarised) to 10 s (800 k-points) on 4 vCPUs (AMD EPYC), summing to 30 s.", "r²SCAN relaxation (7 atoms, 400 k-points, 6 steps): 17 s on 4 vCPUs (AMD EPYC).", "r²SCAN single point with band energies (7 atoms, 400 k-points, bands at 184 k-points): 14 s on 4 vCPUs (AMD EPYC).", "Together these used 4.7 vCPU-minutes."]}}